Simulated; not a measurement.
{"formula": "Nb3Au", "space_group": "Pm-3n", "property": "sound speeds, the Debye temperature, and rough estimates of the thermal conductivity", "method": {"name": "Christoffel's equation for sound, starting from the crystal as relaxed in r²SCAN", "program": "VASP 6.6.1", "run_in": "r²SCAN", "by_quantity": ["Debye temperature, longitudinal speed of sound, transverse speed of sound: r²SCAN, from the elastic constants"], "in_general": "The elastic constants, from strained cells in the ground state's own method, give the speeds and the Debye temperature. Cahill's model gives the conductivity of a glass, and Slack's formula a rough one for the crystal, with no scattering calculated and the anharmonicity guessed from Poisson's ratio. In our test on 51 measured crystals, with r²SCAN's elastic constants, Slack's was typically off by a factor of 2.6, either way. The ground state's own program gives the stresses. Our own scripts fit the elastic constants to them, and apply the published formulas."}, "values": {"longitudinal_sound_speed_of_a_polycrystal_in_km/s": 5.04, "shear_sound_speed_of_a_polycrystal_in_km/s": 2.48, "Debye_mean_of_the_sound_speeds_in_km/s": 2.73, "highest_sound_speed_in_any_direction_in_km/s": 5.62, "lowest_sound_speed_in_any_direction_in_km/s": 2.04, "acoustic_impedance_of_a_polycrystal_in_MRayl": 56.1, "Debye_temperature_from_the_elastic_constants_in_K": 311, "least_lattice_thermal_conductivity_at_300_K_by_Cahill's_model_in_W/(m_K)": 0.75, "lattice_thermal_conductivity_at_300_K_by_Slack's_formula_in_W/(m_K)": null}, "structure": {"cell": {"a": 5.217}, "sites": [["Nb", "6c", 0.25, 0, 0.5], ["Au", "2a", 0, 0, 0]], "relaxed_in": "r²SCAN", "starting_structure": "a measured one from the Crystallography Open Database"}, "notes_on_the_results": {"notes": ["Sound, from the elastic constants by VASP's r²SCAN: in a polycrystal 5.04 km/s lengthwise and 2.48 in shear, from a bulk modulus of 192 GPa, a shear modulus of 68.4 GPa and a density of 11.13 g/cm³. Its acoustic impedance is 56.1 MRayl.", "The three waves' speeds in km/s are 5.62, 2.04 and 2.04 along a. Over all directions they range from 2.04 to 5.62.", "Debye temperature: 311 K, from a mean speed of 2.73 km/s, which is over the single crystal's directions and weights the slowest waves most.", "Cahill's model gives 0.75 W/(m K) at 300 K for the conductivity that its lattice would have as a glass, which is roughly the least that it could have.", "In r²SCAN it is a metal, whose electrons carry and scatter heat, so Slack's estimate is left out."]}, "run_times": {"this_calculation": ["The learned potential PET-OMat, finite-difference Hessian to precondition DFT's relaxation, 3 runs (8 atoms): 1 to 10 s each on 4 vCPUs (AMD EPYC), summing to 21 s.", "VASP, r²SCAN relaxation in a fixed cell for the elastic constants, 2 runs (8 atoms, 13×13×13 k-mesh, spin-polarised, 4 steps): 49 to 55 min each on 32 vCPUs.", "VASP, r²SCAN relaxation in a fixed cell for the elastic constants (8 atoms, 13×13×13 k-mesh, spin-polarised, 1 step): 8.1 min on 16 vCPUs (AMD EPYC).", "Together these used 58 vCPU-hours."]}}